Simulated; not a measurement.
{"formula": "Ce3AlTiS7", "space_group": "P6_3", "property": "a calculation that gave no result", "of": {"calculation": "harmonic phonons", "settings": {"functional": "r2SCAN", "listed": true}}, "method": {"name": "harmonic phonons, for the crystal as relaxed in r²SCAN", "program": "dft"}, "notes": ["The remaining notes are on the crystal's structure and ground state.", "r²SCAN leaves the 4f electron of trivalent Ce at the Fermi level, which can make an insulator a metal. A partly filled 4f shell has several states in r²SCAN, and a calculation can end in one that is up to 0.1 eV per atom above the lowest.", "Beside the open 4f shell of trivalent Ce, Eu or Yb, the gap in r²SCAN usually opens at the 4f levels, and was 4 to 8 times too narrow in our tests on five oxides.", "r²SCAN can choose the wrong magnetic order, or give one to a crystal that really has none."], "caution": "The crystal's structure or ground state is in some doubt; see the notes after the results.", "structure": {"cell": {"a": 10.012, "c": 6.268}, "sites": [["Ce", "6c", 0.1491, 0.3776, 0], ["Al", "2b", "1/3", "2/3", 0.4245], ["Ti", "2a", 0, 0, 0.3288], ["S", "2b", "1/3", "2/3", 0.7813], ["S", "6c", 0.0933, 0.2289, 0.5812], ["S", "6c", 0.0976, 0.5755, 0.2805]], "relaxed_in": "r²SCAN", "starting_structure": "a calculated one from the Materials Project"}, "ground_state": {"method": "r²SCAN", "program": "dft", "energy_above_hull_meV_per_atom": 0, "magnetic_order": "ferromagnetic", "kind_of_order_is_decided_in_this_method": false}, "notes_on_the_results": {"notes": ["It was stopped before it finished.", "The remaining notes are on the crystal's structure and ground state.", "The magnetic order is undecided, since an order that lay near or below parallel spins in rougher runs has no final run on this structure.", "A distortion to a lower symmetry strains the crystal by up to 0.3% and shifts atoms by up to 0.04 Å, which is averaged out in the structure that is given."]}, "run_times": {"this_calculation": ["r²SCAN single point, 5 runs (24 atoms, 96 k-points, spin-polarised): 45 to 74 min each on 16 vCPUs (AMD EPYC), summing to 4.9 h.", "r²SCAN single point, with its SCF unconverged, 117 runs (spin-polarised): from 34 min to 71 min (both of those: 48 atoms, 48 k-points) on 16 vCPUs, summing to 108 h.", "Together these used 1806 vCPU-hours."]}}